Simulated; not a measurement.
{"formula": "Cs3PO4", "space_group": "Pnma", "property": "refractive index and optical absorption", "method": {"name": "r²SCAN by independent particles, moved to HSE06's gap, without excitons, local fields, phonons or spin–orbit coupling", "program": "dft", "known_error": "In our tests on 54 crystals with direct gaps over 1.2 eV, it missed the refractive index measured below the gap by 3% on average, while Abbe numbers were about a quarter too high, and absorption near the edge was often only half the measured."}, "notes": ["The remaining notes are on the crystal's structure and ground state.", "The gap in r²SCAN is typically 20 to 30% too narrow, by our tests."], "values": {"refractive_index_at_long_wavelengths": 1.65, "electronic_permittivity": 2.73, "refractive_index_at_589_nm": 1.67, "birefringence_at_long_wavelengths": 0.005, "birefringence_at_589_nm": 0.005, "abbe_number": 56, "onset_of_direct_absorption_at_1_per_μm_eV": 5.83, "onset_above_band_gap_eV": 0.64, "onset_of_direct_absorption_at_10_per_μm_eV": 6.85, "direct_absorption_at_589_nm_per_μm": 0, "efficiency_of_an_ideal_solar_cell_0.5_μm_thick_by_direct_absorption_percent": 0.0}, "structure": {"cell": {"a": 12.239, "b": 8.933, "c": 6.478}, "sites": [["Cs", "4c", 0.0762, 0.25, 0.1404], ["Cs", "8d", 0.1452, 0.0081, 0.6824], ["P", "4c", 0.3877, 0.25, 0.7737], ["O", "4c", 0.2781, 0.25, 0.8956], ["O", "4c", 0.4837, 0.25, 0.9319], ["O", "8d", 0.1053, 0.6069, 0.1382]], "relaxed_in": "r²SCAN", "starting_structure": "a calculated one from the Materials Project"}, "ground_state": {"method": "r²SCAN", "program": "dft", "energy_above_hull_meV_per_atom": 0, "magnetic_order": "none"}, "notes_on_the_results": {"notes": ["Every transition is moved up by 0.93 eV, which makes the least direct gap 5.19 eV, as in HSE06. That is also its band gap.", "The transition across r²SCAN's least direct gap, at Γ, is forbidden or nearly so: its Kane energy 2|p|²/m is under 0.01 eV. The first transition at that point whose mean Kane energy is 1 eV or more lies 1.50 eV higher.", "Direct absorption that is under 1 per μm, but can still matter in a thick piece, begins at the least direct gap of 5.19 eV.", "Some polarisation reaches 1 per μm at 5.77 eV, and at 5.89 eV all of them do, a spread of 0.12 eV. By axis, it is first reached at 5.87 eV along a, 5.77 eV along b and 5.89 eV along c.", "Up to 12 eV, the mean ε₂, smoothed, has peaks of 0.35 at 6.3 eV, 1.5 at 7.6 eV and 2.1 at 9.4 eV.", "The onsets share the error of HSE06's gap. In our tests on crystals other than halides to which it gave 4 to 6 eV, HSE06 missed 14 measured band gaps by 0.4 eV on average, nearly always too narrow, and 28 edges of absorption by as much, either way."]}, "run_times": {"this_property": ["HSE06 single point with band energies (32 atoms, 12 k-points, bands at 6 k-points): 36 s on 32 vCPUs (AMD EPYC).", "r²SCAN single point with independent-particle optics (32 atoms, 36 k-points, 132 empty bands): 22 min on 4 vCPUs (AMD EPYC).", "r²SCAN single point with independent-particle optics (32 atoms, 36 k-points, 1 k-point for the optics, 68 empty bands): 21 s on 16 vCPUs (AMD EPYC).", "Together these used 1.8 vCPU-hours."]}}